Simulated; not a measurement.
{"formula": "Ca2AuSb", "space_group": "Fm-3m", "property": "point defect", "of": {"defect": "Te on Sb's site"}, "method": {"name": "HSE06 supercell at one k-point, with the atoms held where r²SCAN+rVV10 left them after a search in PBEsol, and corrected for its size", "program": "VASP 6.6.1, with our DFT code for the band gap and the permittivities, and pydefect 0.10.1 for the correction"}, "notes": ["Only the nearest neighbours are listed, so longer bonds may be left out.", "A shallow level's depth isn't the hybrid's own, since the model takes its mass and permittivity from the study in r²SCAN.", "The remaining notes are on the crystal's structure and ground state.", "The ground state's two gaps alone don't show whether spin–orbit coupling has inverted the bands.", "Without spin–orbit coupling, a narrow gap in r²SCAN+rVV10 of a compound of Sb, Te, Hg or Tl can be too wide as well as too narrow.", "With spin–orbit coupling a gap in r²SCAN+rVV10 is usually too narrow, unless the bands are inverted, so it needn't be nearer the real one than the gap without."], "caution": "Some of these results are doubtful; see the notes after them.", "structure": {"cell": {"a": 7.446}, "sites": [["Ca", "8c", 0.25, 0.25, 0.25], ["Au", "4a", 0, 0, 0], ["Sb", "4b", 0.5, 0.5, 0.5]], "relaxed_in": "r²SCAN+rVV10", "starting_structure": "a calculated one from the Open Quantum Materials Database"}, "values": {"host_band_gap_eV": 0.36, "stable_charges": [1, 0], "transition_levels": [{"charges": "+1/0", "above_valence_band_eV": 0.36, "below_conduction_band_eV": 0.0, "kind": "shallow donor"}]}, "ground_state": {"method": "r²SCAN+rVV10", "program": "our DFT code", "energy_above_hull_meV_per_atom": 43, "magnetic_order": "none"}, "notes_on_the_results": {"notes": ["Charges from +1 to −1 were calculated, in a supercell of 48 atoms whose images lie 10.5 Å apart. There, at one mean-value k-point, away from Γ, VASP relaxed ten defect structures with PBEsol, and then, with r²SCAN+rVV10, the best at each charge that the defect held. A relaxation stops, often at its first step in the second functional, once it is predicted to gain under 4 meV more in the first or 8 meV in the second, and that gain is counted. One that runs out of steps may have up to 50 meV left. The size correction (after Kumagai and Oba) uses a static permittivity of 47. Across a direct gap of only 0.50 eV that permittivity may be too large, and so the correction too small.", "VASP then ran HSE06 on three of the defect's structures and on the perfect cell, with the atoms held. Those are the states that were stable in r²SCAN or might become so, and the hybrid hasn't tested any other charge. The valence-band top is the perfect cell's highest level, moved by r²SCAN's step from its k-point to the true top, and the gap of 0.4 eV is HSE06's by our DFT code. These values leave out spin–orbit coupling, which narrows the ground state's gap by 0.38 eV.", "As the Fermi level rises through the gap, the defect's charge goes from +1 to 0. (+1/0) is shallow: no deeper state of its electron was found, and a hydrogen-like model with a calculated band mass of 0.38 free-electron masses binds it by under 0.01 eV. No negative state was found to be stable in the gap (though the crossing (+1/−1) lies only 0.33 eV inside the conduction band).", "Counting from the valence-band top, the study from r²SCAN+rVV10's energies, in the same gap, has (+1/0) shallow, under 0.01 eV from the conduction-band bottom by a hydrogen-like model.", "At a charge of +1, it has 8 Ca at 3.25 Å and 6 Au at 3.76 to 3.79 Å, where Sb had 8 Ca at 3.22 Å and 6 Au at 3.72 Å.", "At a charge of −1 the extra electrons spread widely from each of the search's usual starting structures that settled in PBEsol, whose conduction band lies too low. So four distorted starting structures were relaxed again at a k-point where that band lies 0.19 eV higher. None gave a settled structure with those electrons localised in the gap. A DX centre isn't ruled out.", "The remaining notes are on the crystal's structure and ground state.", "Another structure of this formula, one from our own calculations in space group P2_1/m, lies 42 meV per atom below the crystal."], "on_the_method": {"known_error": "Twenty donors' levels were 0.13 eV from measured ones on average, but the eight deeper than 0.1 eV were 0.3 off and the worst 1.2."}}, "run_times": {"this_property": ["Our DFT code, r²SCAN single point, 2 runs (4 atoms): 5 s (5×5×5 k-mesh) and 6 s (7×7×7 k-mesh) on 4 vCPUs (AMD EPYC).", "Our DFT code, r²SCAN single point with band energies, 4 runs (4 atoms, 6×6×6 k-mesh): from 6 s (bands at 18 k-points) to 7 s (bands at 21 k-points) on 4 vCPUs (AMD EPYC), summing to 26 s.", "Our DFT code, HSE06 single point with band energies (4 atoms, 5×5×5 k-mesh, bands at 3 k-points): 13 s on 16 vCPUs (AMD EPYC).", "Our DFT code, r²SCAN single point with band energies (4 atoms, 6×6×6 k-mesh, bands at 4 k-points): 6 s on 4 vCPUs (Intel Xeon).", "Our DFT code, r²SCAN DFPT Γ-point phonons, permittivity and Born charges with their ground state (4 atoms, 7×7×7 k-mesh, 11×11×11 k-mesh for the density and further k-points of its own for the field's response): 2.2 min on 4 vCPUs (Intel Xeon).", "pydefect, finite-size charge corrections, 12 runs: 2 to 3 s each on 4 vCPUs, summing to 28 s.", "Its runs, timed or not, include those on the perfect crystal, and the semilocal search for the defect's structures."]}}